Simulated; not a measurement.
{"formula": "La3CoSn2", "space_group": "Pnma", "property": "magnetic ground state among collinear orders", "method": {"name": "r²SCAN", "program": "dft", "known_error": "On metals of V to Ni other than oxides and halides in our tests, it told rightly whether a magnet has a net moment or is an antiferromagnet in 82 of 96, made strong magnets' net moments 14% too large on average, and gave moments to 13 of 22 that have no magnetic order. Its competing phases and elements may have used any of our builds. Put on one zero, their energies agreed within 0.13 meV per atom in nine of ten, but about one magnetic run in fifty ended in another state."}, "notes": ["The moments are spins alone, and a site's is that within a sphere whose radius is about 0.4 of its atom's shortest bond.", "A label such as La1 counts that element's sites, in the structure's order.", "The values with spin–orbit coupling rest on a further run, with no atom moved and the spins started along c. All the others leave it out.", "Moments that are too large can reverse the polarisation's sign, as they do in iron.", "r²SCAN puts the magnetic metals Cr, Fe and Co too low in energy beside many of their compounds, so one that has been made can seem unstable, most of all where that element is among its competing phases.", "In our tests r²SCAN made most magnetic metals' net moments too large, a few by over half. A weak moment can be several times too large, and even a large one may not be real."], "caution": "Some of these results are doubtful; see the notes after them.", "values": {"magnetic_order": "ferrimagnetic", "kind_of_order_is_decided_in_this_method": true, "net_moment_μB_per_formula_unit": 0.1, "magnetisation_T": 0.006, "site_moments_μB": {"La1": -0.12, "La2": -0.22, "La3": -0.18, "Co": 1.57}, "spin_polarisation_at_fermi_level_percent": -60, "with_spin_orbit": {"sizes_of_spin_moments_μB": {"La": 0.17, "Co": 1.57}, "net_spin_moment_μB_per_formula_unit": 0.09}, "without_it_on_the_same_k_points": {"sizes_of_spin_moments_μB": {"La": 0.17, "Co": 1.57}, "net_spin_moment_μB_per_formula_unit": 0.09}, "list_of_orders": [{"order": "parallel spins on Co", "energy_meV_per_magnetic_atom": 0}, {"order": "spins opposed in none of the Co–Co pairs at 4.60 Å, none at 5.11 Å and half at 7.09 Å", "energy_meV_per_magnetic_atom": 8.5}, {"order": "spins opposed in none of the Co–Co pairs at 4.60 Å, none at 5.11 Å and all at 7.09 Å", "energy_meV_per_magnetic_atom": 16.2}, {"order": "spins opposed in none of the Co–Co pairs at 4.60 Å, all at 5.11 Å and none at 7.09 Å", "energy_meV_per_magnetic_atom": 21}, {"order": "spins opposed in all of the Co–Co pairs at 4.60 Å, half at 5.11 Å and all at 7.09 Å", "energy_meV_per_magnetic_atom": 66}]}, "structure": {"cell": {"a": 12.829, "b": 4.598, "c": 12.229}, "sites": [["La", "4c", 0.0542, 0.25, 0.1322], ["La", "4c", 0.2298, 0.25, 0.7965], ["La", "4c", 0.3775, 0.25, 0.0567], ["Co", "4c", 0.1304, 0.25, 0.3733], ["Sn", "4c", 0.3066, 0.25, 0.4952], ["Sn", "4c", 0.4841, 0.25, 0.8165]], "relaxed_in": "r²SCAN", "starting_structure": "a guess, made by putting other elements into a known structure and scaling its cell"}, "ground_state": {"method": "r²SCAN", "program": "dft", "energy_above_hull_meV_per_atom": 81}, "notes_on_the_results": {"notes": ["By their coarse meshes of k-points, the list's energies can be several meV off.", "The polarisation is averaged over about 0.1 eV, and is negative since it favours the minority spin.", "The sites' moments are largely cancelled by an opposed spin that is spread over the other atoms and between them.", "This is the lowest state found from 12 collinear starts. The list's distances and energies, per Co, are from rougher runs with fewer k-points, on the structure relaxed from parallel spins. With the two compared states relaxed and with the full k-points, the best other state whose large spins aren't parallel lies 6.2 meV per Co higher. The list leaves out further states, from +22 up."]}}